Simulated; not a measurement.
{"series": "Bi on Si in Si₃Ge", "what_changes": "the dopant's concentration, and with it the shape of its ordered array", "about": "These values are gathered from the members' own records, and the series may have further members that aren't given here. A pair of members is compared in the methods that have both. The methods disagree on it if two put it in opposite orders, each by more than any stated margin, and it's otherwise too close to tell if one is within that margin. Signs are counted likewise. A percentage is null where the mean size is within the margin. Agreement between methods doesn't show that they're right.", "quantities": [{"quantity": "free electrons for each dopant, with holes negative", "methods_and_checks": ["Plane-wave PAW calculations in VASP 6.6.1 (our patched build) of ordered supercells with the undoped lattice, on r²SCAN's structures (with rVV10 in a layered host), with no spin–orbit coupling. Our own script unfolds their bands onto the host's."], "members": [{"member": "0.521% of the Si sites (1.9×10²⁰ cm⁻³)", "note": "It takes the site Si 2g, beside 2 Si and 2 Ge. Another site or form lies close, and the other methods might prefer it.", "r²SCAN": 1.0, "TASK": 1.0, "LAK": 1.0}, {"member": "0.694% of the Si sites (2.5×10²⁰ cm⁻³)", "note": "It takes the site Si 2g, beside 2 Si and 2 Ge. Another site or form lies close, and the other methods might prefer it.", "r²SCAN": 1.0, "TASK": 1.0, "LAK": 1.0}, {"member": "1.04% of the Si sites (3.8×10²⁰ cm⁻³)", "note": "It takes the site Si 2g, beside 2 Si and 2 Ge. Another site or form lies close, and the other methods might prefer it.", "HSE06": 1.0, "r²SCAN": 1.0, "TASK": 1.0, "LAK": 1.0}, {"member": "2.08% of the Si sites (7.5×10²⁰ cm⁻³)", "note": "It takes the site Si 2g, beside 2 Si and 2 Ge. Another site or form lies close, and the other methods might prefer it.", "HSE06": 1.0, "r²SCAN": 1.0, "TASK": 1.0, "LAK": 1.0}, {"member": "4.17% of the Si sites (1.5×10²¹ cm⁻³)", "note": "It takes the site Si 2g, beside 2 Si and 2 Ge. Another site or form lies close, and the other methods might prefer it.", "HSE06": 1.0, "r²SCAN": 1.0, "TASK": 1.0, "LAK": 1.0}], "agreement": {"margin": 0.15, "all methods": {"on_each_member's_sign": {"agree": 5, "disagree": 0}, "on_each_pair's_order": {"agree": 0, "disagree": 0, "too_close_to_tell": 10}}, "TASK against r²SCAN": {"on_each_member's_sign": {"agree": 5, "disagree": 0}, "on_each_pair's_order": {"agree": 0, "disagree": 0, "too_close_to_tell": 10}, "mean_difference": 0.0, "mean_absolute_difference_as_percent_of_the_mean_size": 0.0, "mean_absolute_difference_in_changes_between_members_as_percent_of_their_mean_size": null}, "LAK against r²SCAN": {"on_each_member's_sign": {"agree": 5, "disagree": 0}, "on_each_pair's_order": {"agree": 0, "disagree": 0, "too_close_to_tell": 10}, "mean_difference": 0.0, "mean_absolute_difference_as_percent_of_the_mean_size": 0.0, "mean_absolute_difference_in_changes_between_members_as_percent_of_their_mean_size": null}, "HSE06 against r²SCAN": {"on_each_member's_sign": {"agree": 3, "disagree": 0}, "on_each_pair's_order": {"agree": 0, "disagree": 0, "too_close_to_tell": 3}, "mean_difference": 0.0, "mean_absolute_difference_as_percent_of_the_mean_size": 0.0, "mean_absolute_difference_in_changes_between_members_as_percent_of_their_mean_size": null}}}, {"quantity": "the change in the gap between the host's band edges, at the undoped lattice, in eV", "methods_and_checks": ["Plane-wave PAW calculations in VASP 6.6.1 (our patched build) of ordered supercells with the undoped lattice, on r²SCAN's structures (with rVV10 in a layered host), with no spin–orbit coupling. Our own script unfolds their bands onto the host's. None of these functionals has the carriers' dynamical screening, which narrows a real doped crystal's gap, and only the hybrid has part of their exchange. The gap's narrowing by carriers missed our check: for Si in β-Ga₂O₃ and Zn in GaAs, HSE06 gave only about 12% of that inferred from measurements, and the meta-GGAs about 5%. For 11 isovalent dopants in tetrahedral hosts and In₂O₃, HSE06's change of gap, with the lattice free, always had the measured sign, and a median error of 0.02 eV, or 18% (15 to 34% in the meta-GGAs). It missed our check on the differences between one host's dopants. The array's shape matters. For 147 dopants in two shapes of cell, scaled to one concentration, r²SCAN's change of gap differed by a median of 0.012 eV (28% of it), and for one in ten by over 0.04 eV, or more than its own size. The edges are the host's own, at Γ and at M, and each is the mean of any states that the dopant splits, at one k-point of the cell. Its own states, a split-off one or another valley may lie further into the gap."], "members": [{"member": "0.521% of the Si sites (1.9×10²⁰ cm⁻³)", "note": "It takes the site Si 2g, beside 2 Si and 2 Ge. Another site or form lies close, and the other methods might prefer it.", "r²SCAN": -0.009, "TASK": -0.017, "LAK": -0.011}, {"member": "0.694% of the Si sites (2.5×10²⁰ cm⁻³)", "note": "It takes the site Si 2g, beside 2 Si and 2 Ge. Another site or form lies close, and the other methods might prefer it.", "r²SCAN": -0.009, "TASK": -0.018, "LAK": -0.011}, {"member": "1.04% of the Si sites (3.8×10²⁰ cm⁻³)", "note": "It takes the site Si 2g, beside 2 Si and 2 Ge. Another site or form lies close, and the other methods might prefer it.", "HSE06": -0.028, "r²SCAN": -0.011, "TASK": -0.023, "LAK": -0.015}, {"member": "2.08% of the Si sites (7.5×10²⁰ cm⁻³)", "note": "It takes the site Si 2g, beside 2 Si and 2 Ge. Another site or form lies close, and the other methods might prefer it.", "HSE06": -0.029, "r²SCAN": -0.003, "TASK": -0.021, "LAK": -0.013}, {"member": "4.17% of the Si sites (1.5×10²¹ cm⁻³)", "note": "It takes the site Si 2g, beside 2 Si and 2 Ge. Another site or form lies close, and the other methods might prefer it.", "HSE06": -0.066, "r²SCAN": -0.007, "TASK": -0.038, "LAK": -0.039}], "agreement": {"margin": 0.01, "all methods": {"on_each_member's_sign": {"agree": 1, "disagree": 0, "too_close_to_tell": 4}, "on_each_pair's_order": {"agree": 0, "disagree": 0, "too_close_to_tell": 10}}, "TASK against r²SCAN": {"on_each_member's_sign": {"agree": 1, "disagree": 0, "too_close_to_tell": 4}, "on_each_pair's_order": {"agree": 0, "disagree": 0, "too_close_to_tell": 10}, "mean_difference": -0.0156, "mean_absolute_difference_as_percent_of_the_mean_size": null, "mean_absolute_difference_in_changes_between_members_as_percent_of_their_mean_size": null}, "LAK against r²SCAN": {"on_each_member's_sign": {"agree": 1, "disagree": 0, "too_close_to_tell": 4}, "on_each_pair's_order": {"agree": 0, "disagree": 0, "too_close_to_tell": 10}, "mean_difference": -0.01, "mean_absolute_difference_as_percent_of_the_mean_size": null, "mean_absolute_difference_in_changes_between_members_as_percent_of_their_mean_size": null}, "HSE06 against r²SCAN": {"on_each_member's_sign": {"agree": 1, "disagree": 0, "too_close_to_tell": 2}, "on_each_pair's_order": {"agree": 0, "disagree": 0, "too_close_to_tell": 3}, "mean_difference": -0.034, "mean_absolute_difference_as_percent_of_the_mean_size": null, "mean_absolute_difference_in_changes_between_members_as_percent_of_their_mean_size": null}}}, {"quantity": "the Fermi level's depth into the conduction band, in eV", "methods_and_checks": ["Plane-wave PAW calculations in VASP 6.6.1 (our patched build) of ordered supercells with the undoped lattice, on r²SCAN's structures (with rVV10 in a layered host), with no spin–orbit coupling. Our own script unfolds their bands onto the host's. The rise of the absorption edge, or of the Fermi level over the valence edge, missed our check: for 10 donors in oxides and GaN, HSE06's was always above the measured one, by a median of 0.24 eV, or 82%, and the meta-GGAs' by 0.23 to 0.29 eV. It had the right order in 39 of the 41 pairs of one lab's samples that differ by over 0.05 eV. Between two shapes of cell, for 120 donors and acceptors in r²SCAN, the dopant's effect on the Fermi level differed by a median of 0.006 eV (2% of its depth), and for one in ten by over 0.04 eV (9%). Its effect on the mass differed by under 4% of the mass for nine in ten."], "members": [{"member": "0.521% of the Si sites (1.9×10²⁰ cm⁻³)", "note": "It takes the site Si 2g, beside 2 Si and 2 Ge. Another site or form lies close, and the other methods might prefer it.", "r²SCAN": 0.213, "TASK": 0.251, "LAK": 0.181}, {"member": "0.694% of the Si sites (2.5×10²⁰ cm⁻³)", "note": "It takes the site Si 2g, beside 2 Si and 2 Ge. Another site or form lies close, and the other methods might prefer it.", "r²SCAN": 0.248, "TASK": 0.292, "LAK": 0.217}, {"member": "1.04% of the Si sites (3.8×10²⁰ cm⁻³)", "note": "It takes the site Si 2g, beside 2 Si and 2 Ge. Another site or form lies close, and the other methods might prefer it.", "HSE06": 0.285, "r²SCAN": 0.284, "TASK": 0.331, "LAK": 0.246}, {"member": "2.08% of the Si sites (7.5×10²⁰ cm⁻³)", "note": "It takes the site Si 2g, beside 2 Si and 2 Ge. Another site or form lies close, and the other methods might prefer it.", "HSE06": 0.336, "r²SCAN": 0.345, "TASK": 0.385, "LAK": 0.294}, {"member": "4.17% of the Si sites (1.5×10²¹ cm⁻³)", "note": "It takes the site Si 2g, beside 2 Si and 2 Ge. Another site or form lies close, and the other methods might prefer it.", "HSE06": 0.463, "r²SCAN": 0.451, "TASK": 0.507, "LAK": 0.404}], "agreement": {"margin": 0.03, "all methods": {"on_each_member's_sign": {"agree": 5, "disagree": 0}, "on_each_pair's_order": {"agree": 9, "disagree": 0, "too_close_to_tell": 1}}, "TASK against r²SCAN": {"on_each_member's_sign": {"agree": 5, "disagree": 0}, "on_each_pair's_order": {"agree": 10, "disagree": 0}, "mean_difference": 0.045, "mean_absolute_difference_as_percent_of_the_mean_size": 14.6, "mean_absolute_difference_in_changes_between_members_as_percent_of_their_mean_size": 7.5}, "LAK against r²SCAN": {"on_each_member's_sign": {"agree": 5, "disagree": 0}, "on_each_pair's_order": {"agree": 9, "disagree": 0, "too_close_to_tell": 1}, "mean_difference": -0.0398, "mean_absolute_difference_as_percent_of_the_mean_size": 12.9, "mean_absolute_difference_in_changes_between_members_as_percent_of_their_mean_size": 9.6}, "HSE06 against r²SCAN": {"on_each_member's_sign": {"agree": 3, "disagree": 0}, "on_each_pair's_order": {"agree": 3, "disagree": 0}, "mean_difference": 0.00133, "mean_absolute_difference_as_percent_of_the_mean_size": 2.0, "mean_absolute_difference_in_changes_between_members_as_percent_of_their_mean_size": 12.6}}}, {"quantity": "the electrons' optical mass, in free electron masses", "methods_and_checks": ["Plane-wave PAW calculations in VASP 6.6.1 (our patched build) of ordered supercells with the undoped lattice, on r²SCAN's structures (with rVV10 in a layered host), with no spin–orbit coupling. Our own script unfolds their bands onto the host's. The masses missed our check against measured plasma energies: for 10 pairs of host and dopant, HSE06's median error was 32%, and the meta-GGAs' 19 to 34%. In HSE06, Mo in In₂O₃ got no mass, and counts as a miss. P in Ge was within 1%, Sn in In₂O₃ about 10% too light, C in GaAs 45% too heavy, and Nb in SrTiO₃ 65% too light. Two labs' masses for Al in ZnO themselves differ by a factor of 1.8. Between two shapes of cell, for 120 donors and acceptors in r²SCAN, the dopant's effect on the Fermi level differed by a median of 0.006 eV (2% of its depth), and for one in ten by over 0.04 eV (9%). Its effect on the mass differed by under 4% of the mass for nine in ten."], "members": [{"member": "0.521% of the Si sites (1.9×10²⁰ cm⁻³)", "note": "It takes the site Si 2g, beside 2 Si and 2 Ge. Another site or form lies close, and the other methods might prefer it.", "r²SCAN": 0.47, "TASK": 0.475, "LAK": 0.481}, {"member": "0.694% of the Si sites (2.5×10²⁰ cm⁻³)", "note": "It takes the site Si 2g, beside 2 Si and 2 Ge. Another site or form lies close, and the other methods might prefer it.", "r²SCAN": 0.438, "TASK": 0.456, "LAK": 0.461}, {"member": "1.04% of the Si sites (3.8×10²⁰ cm⁻³)", "note": "It takes the site Si 2g, beside 2 Si and 2 Ge. Another site or form lies close, and the other methods might prefer it.", "HSE06": 0.431, "r²SCAN": 0.445, "TASK": 0.45, "LAK": 0.461}, {"member": "2.08% of the Si sites (7.5×10²⁰ cm⁻³)", "note": "It takes the site Si 2g, beside 2 Si and 2 Ge. Another site or form lies close, and the other methods might prefer it.", "HSE06": 0.43, "r²SCAN": 0.447, "TASK": 0.44, "LAK": 0.463}, {"member": "4.17% of the Si sites (1.5×10²¹ cm⁻³)", "note": "It takes the site Si 2g, beside 2 Si and 2 Ge. Another site or form lies close, and the other methods might prefer it.", "HSE06": 0.447, "r²SCAN": 0.471, "TASK": 0.471, "LAK": 0.488}], "agreement": {"margin": 0.04, "all methods": {"on_each_member's_sign": {"agree": 5, "disagree": 0}, "on_each_pair's_order": {"agree": 0, "disagree": 0, "too_close_to_tell": 10}}, "TASK against r²SCAN": {"on_each_member's_sign": {"agree": 5, "disagree": 0}, "on_each_pair's_order": {"agree": 0, "disagree": 0, "too_close_to_tell": 10}, "mean_difference": 0.0042, "mean_absolute_difference_as_percent_of_the_mean_size": 1.5, "mean_absolute_difference_in_changes_between_members_as_percent_of_their_mean_size": null}, "LAK against r²SCAN": {"on_each_member's_sign": {"agree": 5, "disagree": 0}, "on_each_pair's_order": {"agree": 0, "disagree": 0, "too_close_to_tell": 10}, "mean_difference": 0.0166, "mean_absolute_difference_as_percent_of_the_mean_size": 3.7, "mean_absolute_difference_in_changes_between_members_as_percent_of_their_mean_size": null}, "HSE06 against r²SCAN": {"on_each_member's_sign": {"agree": 3, "disagree": 0}, "on_each_pair's_order": {"agree": 0, "disagree": 0, "too_close_to_tell": 3}, "mean_difference": -0.0183, "mean_absolute_difference_as_percent_of_the_mean_size": 4.0, "mean_absolute_difference_in_changes_between_members_as_percent_of_their_mean_size": null}}}, {"quantity": "the electrons' optical mass over that of the undoped host's rigid bands with as many, less one, in %", "methods_and_checks": ["Plane-wave PAW calculations in VASP 6.6.1 (our patched build) of ordered supercells with the undoped lattice, on r²SCAN's structures (with rVV10 in a layered host), with no spin–orbit coupling. Our own script unfolds their bands onto the host's. Between two shapes of cell, for 120 donors and acceptors in r²SCAN, the dopant's effect on the Fermi level differed by a median of 0.006 eV (2% of its depth), and for one in ten by over 0.04 eV (9%). Its effect on the mass differed by under 4% of the mass for nine in ten."], "members": [{"member": "0.521% of the Si sites (1.9×10²⁰ cm⁻³)", "note": "It takes the site Si 2g, beside 2 Si and 2 Ge. Another site or form lies close, and the other methods might prefer it.", "r²SCAN": 5.0, "TASK": 7.0, "LAK": 9.0}, {"member": "0.694% of the Si sites (2.5×10²⁰ cm⁻³)", "note": "It takes the site Si 2g, beside 2 Si and 2 Ge. Another site or form lies close, and the other methods might prefer it.", "r²SCAN": 1.0, "TASK": 2.0, "LAK": 3.0}, {"member": "1.04% of the Si sites (3.8×10²⁰ cm⁻³)", "note": "It takes the site Si 2g, beside 2 Si and 2 Ge. Another site or form lies close, and the other methods might prefer it.", "HSE06": 3.0, "r²SCAN": 3.0, "TASK": 4.0, "LAK": 5.0}, {"member": "2.08% of the Si sites (7.5×10²⁰ cm⁻³)", "note": "It takes the site Si 2g, beside 2 Si and 2 Ge. Another site or form lies close, and the other methods might prefer it.", "HSE06": 0.0, "r²SCAN": 1.0, "TASK": 2.0, "LAK": 2.0}, {"member": "4.17% of the Si sites (1.5×10²¹ cm⁻³)", "note": "It takes the site Si 2g, beside 2 Si and 2 Ge. Another site or form lies close, and the other methods might prefer it.", "HSE06": 0.0, "r²SCAN": 3.0, "TASK": 4.0, "LAK": 4.0}], "agreement": {"margin": 8.0, "all methods": {"on_each_member's_sign": {"agree": 0, "disagree": 0, "too_close_to_tell": 5}, "on_each_pair's_order": {"agree": 0, "disagree": 0, "too_close_to_tell": 10}}, "TASK against r²SCAN": {"on_each_member's_sign": {"agree": 0, "disagree": 0, "too_close_to_tell": 5}, "on_each_pair's_order": {"agree": 0, "disagree": 0, "too_close_to_tell": 10}, "mean_difference": 1.2, "mean_absolute_difference_as_percent_of_the_mean_size": null, "mean_absolute_difference_in_changes_between_members_as_percent_of_their_mean_size": null}, "LAK against r²SCAN": {"on_each_member's_sign": {"agree": 0, "disagree": 0, "too_close_to_tell": 5}, "on_each_pair's_order": {"agree": 0, "disagree": 0, "too_close_to_tell": 10}, "mean_difference": 2.0, "mean_absolute_difference_as_percent_of_the_mean_size": null, "mean_absolute_difference_in_changes_between_members_as_percent_of_their_mean_size": null}, "HSE06 against r²SCAN": {"on_each_member's_sign": {"agree": 0, "disagree": 0, "too_close_to_tell": 3}, "on_each_pair's_order": {"agree": 0, "disagree": 0, "too_close_to_tell": 3}, "mean_difference": -1.33, "mean_absolute_difference_as_percent_of_the_mean_size": null, "mean_absolute_difference_in_changes_between_members_as_percent_of_their_mean_size": null}}}, {"quantity": "the change in the gap once the lattice is free, in eV", "methods_and_checks": ["Plane-wave PAW calculations in VASP 6.6.1 (our patched build) of ordered supercells with the undoped lattice, on r²SCAN's structures (with rVV10 in a layered host), with no spin–orbit coupling. Our own script unfolds their bands onto the host's. None of these functionals has the carriers' dynamical screening, which narrows a real doped crystal's gap, and only the hybrid has part of their exchange. The gap's narrowing by carriers missed our check: for Si in β-Ga₂O₃ and Zn in GaAs, HSE06 gave only about 12% of that inferred from measurements, and the meta-GGAs about 5%. For 11 isovalent dopants in tetrahedral hosts and In₂O₃, HSE06's change of gap, with the lattice free, always had the measured sign, and a median error of 0.02 eV, or 18% (15 to 34% in the meta-GGAs). It missed our check on the differences between one host's dopants. The array's shape matters. For 147 dopants in two shapes of cell, scaled to one concentration, r²SCAN's change of gap differed by a median of 0.012 eV (28% of it), and for one in ten by over 0.04 eV, or more than its own size. The edges are the host's own, at Γ and at M, and each is the mean of any states that the dopant splits, at one k-point of the cell. Its own states, a split-off one or another valley may lie further into the gap. To that is added the undoped host's change of gap, in r²SCAN, under the strain that would free the doped cell."], "members": [{"member": "1.04% of the Si sites (3.8×10²⁰ cm⁻³)", "note": "It takes the site Si 2g, beside 2 Si and 2 Ge. Another site or form lies close, and the other methods might prefer it.", "HSE06": -0.023, "r²SCAN": -0.006, "TASK": -0.018, "LAK": -0.01}, {"member": "2.08% of the Si sites (7.5×10²⁰ cm⁻³)", "note": "It takes the site Si 2g, beside 2 Si and 2 Ge. Another site or form lies close, and the other methods might prefer it.", "HSE06": -0.014, "r²SCAN": 0.012, "TASK": -0.006, "LAK": 0.002}, {"member": "4.17% of the Si sites (1.5×10²¹ cm⁻³)", "note": "It takes the site Si 2g, beside 2 Si and 2 Ge. Another site or form lies close, and the other methods might prefer it.", "HSE06": -0.026, "r²SCAN": 0.033, "TASK": 0.003, "LAK": 0.001}], "agreement": {"margin": 0.01, "all methods": {"on_each_member's_sign": {"agree": 0, "disagree": 2, "too_close_to_tell": 1}, "on_each_pair's_order": {"agree": 0, "disagree": 1, "too_close_to_tell": 2}}, "r²SCAN against HSE06": {"on_each_member's_sign": {"agree": 0, "disagree": 2, "too_close_to_tell": 1}, "on_each_pair's_order": {"agree": 0, "disagree": 1, "too_close_to_tell": 2}, "mean_difference": 0.034, "mean_absolute_difference_as_percent_of_the_mean_size": 161.9, "mean_absolute_difference_in_changes_between_members_as_percent_of_their_mean_size": null}, "TASK against HSE06": {"on_each_member's_sign": {"agree": 1, "disagree": 0, "too_close_to_tell": 2}, "on_each_pair's_order": {"agree": 0, "disagree": 0, "too_close_to_tell": 3}, "mean_difference": 0.014, "mean_absolute_difference_as_percent_of_the_mean_size": 66.7, "mean_absolute_difference_in_changes_between_members_as_percent_of_their_mean_size": null}, "LAK against HSE06": {"on_each_member's_sign": {"agree": 0, "disagree": 0, "too_close_to_tell": 3}, "on_each_pair's_order": {"agree": 0, "disagree": 0, "too_close_to_tell": 3}, "mean_difference": 0.0187, "mean_absolute_difference_as_percent_of_the_mean_size": 88.9, "mean_absolute_difference_in_changes_between_members_as_percent_of_their_mean_size": null}}}, {"quantity": "the lattice's mean linear strain over the dopants' density, in Å³", "methods_and_checks": ["r²SCAN in VASP 6.6.1 (our patched build): the stress of an ordered supercell, relaxed at the undoped lattice, over the host's stiffness. Against measured lattices, for 17 dopants in Si, Ge, diamond, GaAs, GaSb and two oxides, the median error in the strain over the dopants' density was 0.25 Å³, or 9%, with every sign right, which passed our check. In those oxides, Nb's in SrTiO₃ was 1% too large, and Sn's in In₂O₃ 37% too small. It has no layered host. "], "members": [{"member": "1.04% of the Si sites (3.8×10²⁰ cm⁻³)", "note": "It takes the site Si 2g, beside 2 Si and 2 Ge. Another site or form lies close, and the other methods might prefer it.", "r²SCAN": 4.76}, {"member": "2.08% of the Si sites (7.5×10²⁰ cm⁻³)", "note": "It takes the site Si 2g, beside 2 Si and 2 Ge. Another site or form lies close, and the other methods might prefer it.", "r²SCAN": 4.79}, {"member": "4.17% of the Si sites (1.5×10²¹ cm⁻³)", "note": "It takes the site Si 2g, beside 2 Si and 2 Ge. Another site or form lies close, and the other methods might prefer it.", "r²SCAN": 4.9}]}]}